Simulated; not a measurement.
{"formula": "Cs2Co3S4", "space_group": "Ibam", "property": "magnetic ordering temperature, exchange couplings and magnons", "method": {"name": "r²SCAN linear response, with a classical Monte Carlo", "program": "The DFT code and UppASD 6.0.2", "known_error": "On insulators it came within a fifth of the measured ordering temperature for 10 of 16 in our first test, but within a quarter for only 3 of 11 in a second, where it gave 0.5 to 5 times the measured one."}, "notes": ["These values belong to the calculated collinear order, which may well not be the real one, and another order would have others.", "The spins are turned slightly, with all the electrons free to relax, and the energy is mapped on E = −Σ J e·e over pairs of unit vectors, so a positive J favours parallel spins.", "The response is on a k-mesh of 81 points, with 192 empty bands and a smearing of 0.05 eV.", "The model leaves out anisotropy, which can hold a collinear order against a small gain.", "The Curie–Weiss temperature is much rougher than an ordering temperature, and can have the wrong sign where couplings compete.", "A coupling's neighbours are the number of such pairs that an atom of its first site has, on average.", "With the same couplings, quantum spins S would have mean-field and Curie–Weiss temperatures (S + 1)/S times as large as these classical ones.", "An element's sites are numbered as they come in the structure.", "The remaining notes are on the crystal's structure and ground state.", "r²SCAN's large moments can open a gap in a chalcogenide or pnictide of Fe, Co or Ni that is really a metal, as FeSe is, though a real gap may also be over twice as wide.", "r²SCAN can choose the wrong magnetic order, or give one to a crystal that really has none."], "caution": "Some of these results are doubtful; see the notes after them.", "values": {"neel_temperature_K": null, "mean_field_temperature_K": null, "curie_weiss_temperature_K": -691, "model_keeps_the_order": false, "magnon_bandwidth_meV": null, "mean_spins_with_what_they_induce_μB": {"Co1": 2.73, "Co2": 2.63}, "chief_couplings": [{"pair": "Co2–Co2", "distance_Å": 2.86, "neighbours": 2, "spins": "opposed", "J_meV": -55.4}, {"pair": "Co2–Co2", "distance_Å": 5.68, "neighbours": 2, "spins": "parallel", "J_meV": -4.4}, {"pair": "Co2–Co2", "distance_Å": 6.93, "neighbours": 2, "spins": "opposed", "J_meV": -0.29}, {"pair": "Co1–Co2", "distance_Å": 2.98, "neighbours": 2, "spins": "opposed", "J_meV": -45.6}, {"pair": "Co1–Co2", "distance_Å": 3.87, "neighbours": 4, "spins": "parallel", "J_meV": -13.6}, {"pair": "Co1–Co2", "distance_Å": 6.42, "neighbours": 4, "spins": "opposed", "J_meV": 1.3}, {"pair": "Co1–Co1", "distance_Å": 5.68, "neighbours": 2, "spins": "parallel", "J_meV": -3.4}]}, "structure": {"cell": {"a": 5.679, "b": 11.233, "c": 13.86}, "sites": [["Cs", "8j", 0.2357, 0.3789, 0], ["Co", "4a", 0, 0, 0.25], ["Co", "8g", 0, 0.2656, 0.25], ["S", "16k", 0.2233, 0.133, 0.1616]], "relaxed_in": "r²SCAN", "starting_structure": "a measured one from the Crystallography Open Database"}, "ground_state": {"method": "r²SCAN", "program": "dft", "energy_above_hull_meV_per_atom": 0, "magnetic_order": "antiferromagnetic"}, "notes_on_the_results": {"notes": ["In this calculation it is an insulator.", "All of one atom's couplings add up to: Co1 +29.7, Co2 +112 meV. In such a sum each counts as positive where it favours this order. The model fades them out between 7 and 14 Å, and each sum is of the faded ones, though the chief couplings are given whole. In the model, parallel spins lie 132 meV per spin above this order, with the structure held.", "Cooled in UppASD, the model ends in a spiral or canted state, 3.5 meV per spin below this order. That gain is 7.7% of the cooled state's energy. In that state the Co1–Co2 pairs at 2.98 Å that are opposed in this order have a mean cosine of −0.56, and the Co1–Co2 pairs at 3.87 Å that are parallel in this order have a mean cosine of +0.06.", "In a classical Monte Carlo (UppASD) the cooled state orders at 43 K, against 422 K in mean field. Since that state isn't the collinear order that was calculated, neither of its temperatures is given as a value. Couplings from small turns may not hold so far from the calculated order, so they suggest only that turning some spins would lower it. In one direction its order has next to no stiffness, since its layers or chains are hardly coupled or since couplings cancel, and a lone layer or chain of such spins never quite orders. So the Monte Carlo's figure is only an estimate: the temperature at which the order spreads across the finite sample that was simulated, or across one of its layers. Whether and where the real crystal orders would depend on its anisotropy and on quantum fluctuations, which are left out.", "The remaining notes are on the crystal's structure and ground state.", "Learned potentials relaxed some other structures of this formula and put them higher, and DFT didn't calculate them, so one may still be lower.", "A non-collinear magnetic order, of which none was calculated, is likely to be lower."]}, "run_times": {"this_property": ["r²SCAN single point (18 atoms, 45 k-points, spin-polarised, light settings): 34 s on 4 vCPUs (AMD EPYC).", "r²SCAN single point with exchange couplings (18 atoms, 81 k-points, spin-polarised): 9.3 min on 16 vCPUs (AMD EPYC).", "UppASD, classical Heisenberg Monte Carlo temperature scan with the model's ground state (6 spins and 438 couplings per cell, supercells of some thousands of spins): 33 s on 16 vCPUs (Intel Xeon).", "Together these used 2.7 vCPU-hours."]}}